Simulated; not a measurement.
{"formula": "BiBr", "space_group": "C2/m", "property": "band gap", "method": {"name": "HSE06, without phonons or spin–orbit coupling, but for the values that name the coupling", "program": "dft", "known_error": "In our tests on 56 compounds of Tl, Pb or Bi, HSE06 without spin–orbit coupling missed the measured gap by 0.5 eV on average, and was usually too wide."}, "notes": ["The change that spin–orbit coupling makes to the gap is from HSE06 made self-consistent with it.", "In our tests on 16 gaps under 4 eV, HSE06 with the coupling was 0.2 eV narrower than measured on average, and it can be 1 eV narrower in an ionic crystal.", "Coordinates of k are in the reciprocal axes of the conventional cell."], "caution": "Some of these results are doubtful; see the notes after them.", "values": {"band_gap_eV": 1.01, "gap_type": "direct", "valence_top_at": "zone-boundary point k = (1, 0, 0)", "conduction_bottom_at": "zone-boundary point k = (1, 0, 0)", "least_direct_gap_eV": 1.01, "band_gap_with_spin_orbit_eV": 0.0}, "measured": ["The measured band gap is about 0.26 eV, which band bending by the tip may have widened, at 4.2 K, by scanning tunnelling spectroscopy, on a single crystal, taken here to be of the form with space group C2/m (Hossain et al., arXiv:2312.09487, 2023).", "A measured gap includes the effects of vibrations and of spin–orbit coupling, which usually narrow it, and an optical one is lower again by the exciton's binding. Where the gap is indirect, a value that isn't said to be direct or indirect may be the lowest direct gap.", "Measured: band gap 0.26 eV (4.2 K, scanning tunnelling spectroscopy away from step edges).", "Measured: band gap 0.22 eV (infrared absorption at room temperature)."], "structure": {"cell": {"a": 13.512, "b": 4.234, "c": 20.27, "beta": 107.04}, "sites": [["Bi", "4i", 0.0757, 0, 0.3469], ["Bi", "4i", 0.17, 0, 0.9972], ["Bi", "4i", 0.1725, 0, 0.5031], ["Bi", "4i", 0.2074, 0, 0.1528], ["Br", "4i", 0.1364, 0, 0.8145], ["Br", "4i", 0.2972, 0, 0.6858], ["Br", "4i", 0.4443, 0, 0.3736], ["Br", "4i", 0.4486, 0, 0.8817]], "relaxed_in": "r²SCAN+rVV10", "starting_structure": "a measured one from the Crystallography Open Database"}, "ground_state": {"method": "r²SCAN+rVV10", "program": "dft", "energy_above_hull_meV_per_atom": 13, "band_gap_eV": 0.74, "band_gap_with_spin_orbit_eV": 0.0, "magnetic_order": "none"}, "notes_on_the_results": {"notes": ["With the coupling, any gap is under 0.05 eV."]}, "run_times": {"this_property": ["HSE06 single point with band energies, 2 runs (16 atoms, bands at 2 k-points): 30 s (24 k-points) and 32 s (36 k-points) on 32 vCPUs (AMD EPYC).", "HSE06 single point with band energies (16 atoms, 15 k-points, bands at 3 k-points): 19 s on 16 vCPUs (AMD EPYC).", "HSE06+SOC single point (16 atoms, 24 k-points): 27 min on 32 vCPUs (AMD EPYC).", "Together these used 15 vCPU-hours."]}}